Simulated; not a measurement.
{"formula": "Mg3ZnO4", "space_group": "Cmmm", "property": "point defect", "of": {"defect": "interstitial Zn"}, "method": {"name": "HSE06 supercell at one k-point, with the atoms held where r²SCAN left them after a search in PBEsol, and corrected for its size", "program": "VASP 6.6.1, with our DFT code for the band gap and the permittivities, and pydefect 0.10.1 for the correction"}, "notes": ["Charges from +2 to 0 were calculated, in a supercell of 96 atoms whose images lie 10.3 Å apart. There, at one mean-value k-point, away from Γ, VASP relaxed six defect structures with PBEsol, and then, with r²SCAN, the best at each charge that the defect held. A relaxation stops, often at its first step in the second functional, once it is predicted to gain under 4 meV more in the first or 8 meV in the second, and that gain is counted. One that runs out of steps may have up to 50 meV left. The size correction (after Kumagai and Oba) uses a static permittivity of 12.0 to 12.8 by axis.", "Each charge's spin was chosen at a k-point that splits degenerate levels, and in PBEsol unless another came close there, so a higher one may be the true one. Only its likeliest places were calculated, so a lower one may have been missed. Only the nearest neighbours are listed, so longer bonds may be left out.", "The remaining notes are on the crystal's structure and ground state.", "The gap in r²SCAN is typically 20 to 30% too narrow, by our tests."], "caution": "Some of these results are doubtful; see the notes after them.", "values": {"host_band_gap_eV": 5.29, "stable_charges": [2, 1, 0], "further_charges_may_be_stable": true, "transition_levels": [{"charges": "+2/+1", "above_valence_band_eV": 4.33, "below_conduction_band_eV": 0.95}, {"charges": "+1/0", "above_valence_band_eV": null, "below_conduction_band_eV": null}]}, "structure": {"cell": {"a": 5.965, "b": 8.44, "c": 2.987}, "sites": [["Mg", "2a", 0, 0, 0], ["Mg", "4f", 0.25, 0.25, 0.5], ["Zn", "2b", 0.5, 0, 0], ["O", "4h", 0.2452, 0, 0.5], ["O", "4i", 0, 0.2473, 0]], "relaxed_in": "r²SCAN", "starting_structure": "a calculated one from the Alexandria database"}, "ground_state": {"method": "r²SCAN", "program": "our DFT code", "energy_above_hull_meV_per_atom": 24, "magnetic_order": "none"}, "notes_on_the_results": {"notes": ["VASP then ran HSE06 on two of the defect's structures and on the perfect cell, with the atoms held. Those are the states that were stable in r²SCAN or might become so, and the hybrid hasn't tested any other charge. The valence-band top is the perfect cell's highest level, moved by r²SCAN's step from its k-point to the true top, and the gap of 5.3 eV is HSE06's by our DFT code.", "As the Fermi level rises through the gap, the defect's charge goes from +2 to +1, then 0. (+2/+1) lies 4.33 eV above the valence-band top and 0.95 eV below the conduction-band bottom. (+1/0) isn't settled: at a charge of 0, a further electron may well be held like the one before it, but this method can't show by how much. It isn't known whether the defect can turn negative.", "Counting from the valence-band top, the study from r²SCAN's energies, in the same gap, has (+2/+1) at 3.54 eV; (+1/0) not settled. That study's energy at a charge of +1 isn't plain r²SCAN's, whose self-interaction tends to spread a carrier. The trapped electron's energy is taken from its orbital, as calculated in the same structure without that carrier. Not all of that study's levels are settled.", "At a charge of +2, it has 4 O at 1.83 to 2.02 Å. At a charge of +1, with one unpaired electron and 49% of the atoms' spin on two Zn, it has 3 O at 1.89 to 1.96 Å and 1 Zn at 2.14 Å, and one Zn atom has moved 1.0 Å away from it.", "With self-interaction taken out, the study in r²SCAN traps an electron 1.75 eV from the conduction-band bottom, at a charge of +1. Methods can differ by half an eV or more on such a carrier, even on one structure.", "HSE06 often makes so wide a gap too narrow, by a few tenths of an eV or, in the widest, by over 2 eV, so levels may lie further from one edge or both than is given, and one just inside the true gap may be missed.", "Another form of this crystal is 1 meV per atom lower, so this one may be unstable to a distortion that this supercell can't hold."], "on_the_method": {"known_error": "This sort of defect wasn't checked systematically, but donors' levels deeper than 0.1 eV were 0.3 eV from measured ones on average, and anion vacancies' 0.5 eV."}}, "run_times": {"this_property": ["Our DFT code, r²SCAN single point (8 atoms, 120 k-points): 3 s on 4 vCPUs (AMD EPYC).", "Our DFT code, HSE06 single point with band energies (8 atoms, 105 k-points, bands at 4 k-points): 17 s on 16 vCPUs (Intel Xeon).", "Our DFT code, r²SCAN single point with band energies (8 atoms, 250 k-points, bands at 4 k-points): 4 s on 4 vCPUs (AMD EPYC).", "Our DFT code, r²SCAN DFPT Γ-point phonons, permittivity and Born charges with their ground state (8 atoms, 120 k-points, further k-points of its own for the field's response): 10 s on 16 vCPUs (AMD EPYC).", "pydefect, finite-size charge corrections, 13 runs: 1 to 6 s each on 4 vCPUs (AMD EPYC), summing to 40 s.", "Its runs, timed or not, include those on the perfect crystal, and the semilocal search for the defect's structures."]}}